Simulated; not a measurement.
{"formula": "SrLaMg2Ni", "space_group": "P4/mmm", "property": "optical response and colour of a metal", "method": {"name": "r²SCAN", "program": "dft", "known_error": "In our tests on 21 metals, its reflectance near 633 nm missed the measured one by 4 percentage points in the median, but by 19 to 28 in copper, TiN and AuAl₂, and in an earlier test by 38 in VN."}, "notes": ["The spectrum is that of independent particles, without local fields or spin–orbit coupling. The free electrons' damping isn't calculated, but taken as 0.1 eV. The transitions between bands are smeared by 0.1 eV, and their lifetimes, which would smooth peaks and dips, are left out.", "A reflectance is a flat surface's at normal incidence, and the colour is that of its mirror reflection in daylight. They and ε are means over polarisations. The film is free-standing and has that mean ε, and the sunlight is AM1.5G. The sphere is far smaller than the wavelength, and a value for a range is a mean over photon energy. The dip is the lowest clear local minimum from 390 to 750 nm, and its place is only rough.", "r²SCAN misplaces the f levels of La, so the transitions from or to them are unreliable.", "The lowest plasmon is taken as the first energy at which ε₁ rises through zero with an ε₂ under 2, or under 5 if that zero is sharp. The strongest peak of energy loss can lie far higher. Over 8 eV ε₁ often grazes zero, so the plasmon can be many eV wide, and another zero could have counted. Its energy hasn't been tested against measurement."], "values": {"unscreened_plasma_energy_of_free_electrons_eV": 3.33, "least_unscreened_plasma_energy_over_polarisations_eV": 2.91, "polarisation_of_plasmon_and_onset": "along c", "lowest_plasmon_eV": 11.23, "interband_onset_eV": null, "reflectance_percent": {"450 nm": 49, "550 nm": 48, "633 nm": 51, "650 nm": 51}, "permittivity_at_633_nm": {"ε1": 1.4, "ε2": 13}, "dip_in_reflectance": {"wavelength_nm": 500, "reflectance_percent": 48}, "interband_ε2": {"0.5 eV": 31, "0.75 eV": 29, "1 eV": 26, "1.25 eV": 20, "1.5 eV": 15, "2 eV": 13, "3 eV": 11, "5 eV": 4.4}, "colour_CIELAB": {"L*": 75, "a*": 1, "b*": 0, "C*": 2}, "sunlight_absorbed_by_an_opaque_piece_percent": 46, "daylight_through_a_10_nm_film_percent": 31, "width_of_hyperbolic_range_eV": 0.0, "absorption_of_a_small_sphere_in_water_um2_per_um3": {"400 to 700 nm": 21, "700 to 1350 nm": 7.5}, "mean_interband_ε2_from_800_to_2500_nm": 24}, "structure": {"cell": {"a": 5.292, "c": 5.077}, "sites": [["Sr", "1a", 0, 0, 0], ["La", "1c", 0.5, 0.5, 0], ["Mg", "2e", 0, 0.5, 0.5], ["Ni", "1d", 0.5, 0.5, 0.5]], "relaxed_in": "r²SCAN", "starting_structure": "a calculated one from the Alexandria database"}, "ground_state": {"method": "r²SCAN", "program": "dft", "energy_above_hull_meV_per_atom": 44, "magnetic_order": "none"}, "notes_on_the_results": {"notes": ["The free electrons' plasma energy is 3.33 eV (2.9 across c and 4.0 along c). The plasmon is given for light polarised along c, where the crystal conducts best. That polarisation's ε₁ first rises through zero at 1.05 eV, but with an ε₂ of 13 that is too damped to count as a plasmon. The lowest zero that is sharp, or has little loss, is the plasmon at 11.23 eV.", "For light polarised along c, the ε₂ of the transitions between bands is already over 1 at 0.3 eV, the lowest energy that is looked at, so no onset is given. A clear window, in which it stays under 1 just above the plasmon, is looked for only where the plasmon lies under 5 eV.", "At 633 nm, by axis, ε is −4.2 + 10i across c and 12 + 18i along c. Depending on the polarisation, it reflects 53% across c and 46% along c, a contrast of 7 points.", "The absorption of a small sphere of it in water has no strong, clear peak between 0.5 and 5 eV, but rises to 117 μm² per μm³ by 5 eV. The sphere's plasmon needs ε₁ near −3.5 and a small ε₂.", "From 1.06 eV to 2.57 eV, ε₁ is negative for one polarisation and positive for another, and that is the widest of several such stretches. But to count as hyperbolic it has to be larger in size than ε₂ in both, and no such range is 0.05 eV wide. Within that stretch it comes nearest at 1.88 eV, where ε is −5.1 + 11i across c and 12 + 15i along c."]}, "run_times": {"this_property": ["r²SCAN single point with independent-particle optics (5 atoms, 384 k-points, 96-point k-mesh for the optics, 92 bands, k·p interpolation between the k-points): 46 s on 4 vCPUs (AMD EPYC)."]}}